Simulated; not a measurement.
{"formula": "Li8Hg3", "space_group": "R-3m", "property": "optical response and colour of a metal", "method": {"name": "r²SCAN", "program": "dft", "known_error": "In our tests on 21 metals, its reflectance near 633 nm missed the measured one by 4 percentage points in the median, but by 19 to 28 in copper, TiN and AuAl₂, and in an earlier test by 38 in VN."}, "notes": ["The spectrum is that of independent particles, without local fields or spin–orbit coupling. The free electrons' damping isn't calculated, but taken as 0.1 eV. The transitions between bands are smeared by 0.1 eV, and their lifetimes, which would smooth peaks and dips, are left out.", "A reflectance is a flat surface's at normal incidence, and the colour is that of its mirror reflection in daylight. They and ε are means over polarisations. The film is free-standing and has that mean ε, and the sunlight is AM1.5G. The sphere is far smaller than the wavelength, and a value for a range is a mean over photon energy.", "The lowest plasmon is taken as the first energy at which ε₁ rises through zero with an ε₂ under 2, or under 5 if that zero is sharp. The strongest peak of energy loss can lie far higher."], "values": {"unscreened_plasma_energy_of_free_electrons_eV": 5.79, "least_unscreened_plasma_energy_over_polarisations_eV": 5.51, "polarisation_of_plasmon_and_onset": "none, as they are those of the mean ε", "lowest_plasmon_eV": 7.4, "interband_onset_eV": null, "reflectance_percent": {"450 nm": 88, "550 nm": 90, "633 nm": 90, "650 nm": 90}, "permittivity_at_633_nm": {"ε1": -16, "ε2": 3.4}, "interband_ε2": {"0.5 eV": 97, "0.75 eV": 43, "1 eV": 24, "1.25 eV": 14, "1.5 eV": 6.9, "2 eV": 2.8, "3 eV": 0.74, "5 eV": 2.5}, "plasmonic_quality_−ε1/ε2_at_633_nm": 4.5, "colour_CIELAB": {"L*": 96, "a*": -1, "b*": 2, "C*": 3}, "sunlight_absorbed_by_an_opaque_piece_percent": 13, "daylight_through_a_10_nm_film_percent": 57, "width_of_hyperbolic_range_eV": 0.0, "absorption_of_a_small_sphere_in_water_um2_per_um3": {"400 to 700 nm": 61, "700 to 1350 nm": 1.6}, "mean_interband_ε2_from_800_to_2500_nm": 31}, "structure": {"cell": {"a": 4.592, "c": 31.082}, "sites": [["Li", "6c", 0, 0, 0.0899], ["Li", "6c", 0, 0, 0.1803], ["Li", "6c", 0, 0, 0.2713], ["Li", "6c", 0, 0, 0.3631], ["Hg", "3a", 0, 0, 0], ["Hg", "6c", 0, 0, 0.452]], "relaxed_in": "r²SCAN", "starting_structure": "a calculated one from the Open Quantum Materials Database"}, "ground_state": {"method": "r²SCAN", "program": "dft", "energy_above_hull_meV_per_atom": 4, "magnetic_order": "none"}, "notes_on_the_results": {"notes": ["The free electrons' plasma energy is 5.79 eV (5.9 across c and 5.5 along c). The mean ε₁ first rises through zero at 3.17 eV, but with an ε₂ of 2.7 that is too damped to count as a plasmon. With such a loss a zero counts only if its width is under a fifth of its energy, and this one's width is 1.00 eV. The lowest zero that is sharp, or has little loss, is the plasmon at 7.40 eV. By axis, the lowest plasmons are: 7.29 eV across c and 3.06 eV along c.", "Up to 8 eV, the mean ε₂ of the transitions between bands has local peaks of 4.7 at 3.4 eV and 3.5 at 4.3 eV. It is already over 1 at 0.3 eV, the lowest energy that is looked at, so no onset is given. But it falls under 1 higher up. Counting only energies below 5 eV, it stays there longest from 2.56 eV, and that stretch ends at 3.07 eV. A clear window, in which it stays under 1 just above the plasmon, is looked for only where the plasmon lies under 5 eV.", "At 633 nm, depending on the polarisation, it reflects 89% across c and 93% along c, a contrast of 4 points.", "Between 0.5 and 5 eV, a small sphere of it in water absorbs with its most prominent peak at 2.88 eV, where its cross-section for each volume is 326 μm² per μm³ and ε is −3.3 + 0.58i for the polarisation that absorbs most. The sphere's plasmon needs ε₁ near −3.5 and a small ε₂.", "From 7.30 eV to 7.68 eV, ε₁ is negative for one polarisation and positive for another, and that is the widest of several such stretches. But to count as hyperbolic it has to be larger in size than ε₂ in both, and no such range is 0.05 eV wide. Within that stretch it comes nearest at 7.48 eV, where ε is 0.17 + 1.8i across c and −0.29 + 1.5i along c."]}, "run_times": {"this_property": ["r²SCAN single point with independent-particle optics (11 atoms, 392 k-points, 102 bands, k·p interpolation between the k-points): 2.0 min on 4 vCPUs (Intel Xeon)."]}}